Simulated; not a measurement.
{"formula": "SrAs2S4", "space_group": "P1", "property": "refractive index and optical absorption", "method": {"name": "r²SCAN+rVV10 by independent particles, moved to HSE06's gap, without excitons, local fields, phonons or spin–orbit coupling", "program": "dft", "known_error": "In our tests on 54 crystals with direct gaps over 1.2 eV, it missed the refractive index measured below the gap by 3% on average, while Abbe numbers were about a quarter too high, and absorption near the edge was often only half the measured."}, "notes": ["The onsets share the error of HSE06's gap. In our tests on 150 semiconductors to which it gave 1 to 4 eV, HSE06 missed the measured gap by 0.3 eV on average, and was up to about 1 eV too narrow in ionic ones.", "Coordinates of k are in the reciprocal axes of the conventional cell.", "The remaining notes are on the crystal's structure and ground state.", "The gap in r²SCAN+rVV10 is typically 20 to 30% too narrow, by our tests."], "caution": "The crystal's structure or ground state is in some doubt; see the notes after the results.", "structure": {"cell": {"a": 5.603, "b": 5.899, "c": 5.853, "alpha": 102.33, "beta": 92.82, "gamma": 108.13}, "sites": [["Sr", "1a", 0, 0, 0], ["As", "1a", 0.427, 0.8436, 0.4466], ["As", "1a", 0.7703, 0.42, 0.2959], ["S", "1a", 0.0127, 0.8449, 0.4764], ["S", "1a", 0.3704, 0.435, 0.3946], ["S", "1a", 0.4677, 0.8957, 0.0878], ["S", "1a", 0.8062, 0.4319, 0.9321]], "relaxed_in": "r²SCAN+rVV10", "starting_structure": "a calculated one from the Materials Project"}, "values": {"refractive_index_at_long_wavelengths": 2.6, "electronic_permittivity": 6.78, "refractive_index_at_589_nm": 2.98, "refractive_index_at_589_nm_by_polarisation": {"at 17° from c": 2.57, "nearly perpendicular to the ac plane": 2.96, "at 15° from a": 3.35}, "birefringence_at_long_wavelengths": 0.396, "birefringence_at_589_nm": 0.775, "abbe_number": null, "onset_of_direct_absorption_at_1_per_μm_eV": 2.19, "onset_above_band_gap_eV": 0.1, "onset_of_direct_absorption_at_10_per_μm_eV": 2.75, "direct_absorption_at_589_nm_per_μm": 0, "efficiency_of_an_ideal_solar_cell_0.5_μm_thick_by_direct_absorption_percent": 17.5}, "ground_state": {"method": "r²SCAN+rVV10", "program": "dft", "energy_above_hull_meV_per_atom": 63, "magnetic_order": "none"}, "notes_on_the_results": {"notes": ["Every transition is moved up by 0.53 eV, which makes the least direct gap 2.19 eV, as in HSE06. The band gap in HSE06 is 2.09 eV, and without phonons nothing is absorbed between the two.", "The transition across r²SCAN+rVV10's least direct gap, at a point near k = (0.41, −0.21, 0.47), is weak: its Kane energy 2|p|²/m is 0.94 eV, as a mean over polarisations. The first transition at that point whose mean Kane energy is 1 eV or more lies 1.75 eV higher.", "Some polarisation reaches 1 per μm at 2.19 eV, and at 2.59 eV all of them do, a spread of 0.40 eV. The first polarisation lies at 3° from a and the last at 12° from c, 83° apart.", "Up to 9 eV, the mean ε₂, smoothed by 0.1 eV, has peaks of 7.3 at 4.2 eV, 7.4 at 5.3 eV and 7.2 at 7.5 eV.", "The mean index rises by 0.2815 from 656 to 486 nm, for an Abbe number of 7.1, which doesn't count, since the crystal absorbs at or near those wavelengths.", "Sunlight (AM1.5G) offers 12.6 mA/cm² above the band gap of 2.09 eV, of which a film 500 nm thick on a mirror, with no reflection at its front, absorbs 10.7 by direct transitions. With only the radiative loss of a perfect absorber with that gap, a film's efficiency would be 17.5%.", "The remaining notes are on the crystal's structure and ground state.", "The crystal's relaxation moved far from the starting structure."]}, "run_times": {"this_property": ["HSE06 single point with band energies (7 atoms, 60 k-points, bands at 8 k-points): 28 s on 16 vCPUs (AMD EPYC).", "r²SCAN+rVV10 single point with independent-particle optics (7 atoms, 96 k-points, 48-point k-mesh for the optics, 70 bands, k·p interpolation between the k-points): 48 s on 4 vCPUs (AMD EPYC).", "r²SCAN+rVV10 single point with independent-particle optics (7 atoms, 96 k-points, 1 k-point for the optics, 18 empty bands): 36 s on 4 vCPUs (AMD EPYC).", "Together these used 13 vCPU-minutes."]}}